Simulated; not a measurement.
{"formula": "Mg2NiRh", "space_group": "P4/mmm", "property": "optical response and colour of a metal", "method": {"name": "r²SCAN", "program": "dft", "known_error": "In our tests on 21 metals, its reflectance near 633 nm missed the measured one by 4 percentage points in the median, but by 19 to 28 in copper, TiN and AuAl₂, and in an earlier test by 38 in VN."}, "notes": ["The spectrum is that of independent particles, without local fields or spin–orbit coupling. The free electrons' damping isn't calculated, but taken as 0.1 eV. The transitions between bands are smeared by 0.1 eV, and their lifetimes, which would smooth peaks and dips, are left out.", "A reflectance is a flat surface's at normal incidence, and the colour is that of its mirror reflection in daylight. They and ε are means over polarisations. The film is free-standing and has that mean ε, and the sunlight is AM1.5G. The sphere is far smaller than the wavelength, and a value for a range is a mean over photon energy.", "The lowest plasmon is taken as the first energy at which ε₁ rises through zero with an ε₂ under 2, or under 5 if that zero is sharp. The strongest peak of energy loss can lie far higher. Over 8 eV ε₁ often grazes zero, so the plasmon can be many eV wide, and another zero could have counted. Its energy hasn't been tested against measurement."], "structure": {"cell": {"a": 4.274, "c": 3.112}, "sites": [["Mg", "2e", 0, 0.5, 0.5], ["Ni", "1a", 0, 0, 0], ["Rh", "1c", 0.5, 0.5, 0]], "relaxed_in": "r²SCAN", "starting_structure": "a calculated one from the Alexandria database"}, "values": {"unscreened_plasma_energy_of_free_electrons_eV": 5.27, "least_unscreened_plasma_energy_over_polarisations_eV": 5.06, "polarisation_of_plasmon_and_onset": "none, as they are those of the mean ε", "lowest_plasmon_eV": 14.96, "interband_onset_eV": null, "reflectance_percent": {"450 nm": 55, "550 nm": 63, "633 nm": 64, "650 nm": 65}, "permittivity_at_633_nm": {"ε1": -9.5, "ε2": 17}, "interband_ε2": {"0.5 eV": 54, "0.75 eV": 36, "1 eV": 31, "1.25 eV": 27, "1.5 eV": 24, "2 eV": 16, "3 eV": 6.7, "5 eV": 4.6}, "plasmonic_quality_−ε1/ε2_at_633_nm": 0.57, "colour_CIELAB": {"L*": 83, "a*": -2, "b*": 7, "C*": 7}, "sunlight_absorbed_by_an_opaque_piece_percent": 35, "daylight_through_a_10_nm_film_percent": 30, "width_of_hyperbolic_range_eV": 0.0, "absorption_of_a_small_sphere_in_water_um2_per_um3": {"400 to 700 nm": 25, "700 to 1350 nm": 5.1}, "mean_interband_ε2_from_800_to_2500_nm": 32}, "ground_state": {"method": "r²SCAN", "program": "dft", "energy_above_hull_meV_per_atom": 25, "magnetic_order": "none"}, "notes_on_the_results": {"notes": ["The free electrons' plasma energy is 5.27 eV (5.4 across c and 5.1 along c). The mean ε₁ first rises through zero at 3.42 eV, but with an ε₂ of 6.9 that is too damped to count as a plasmon. The lowest zero that is sharp, or has little loss, is the plasmon at 14.96 eV.", "Up to 8 eV, the mean ε₂ of the transitions between bands has local peaks of 56 at 0.4 eV and 11 at 4.3 eV. It is already over 1 at 0.3 eV, the lowest energy that is looked at, so no onset is given. A clear window, in which it stays under 1 just above the plasmon, is looked for only where the plasmon lies under 5 eV.", "Between 0.5 and 5 eV, a small sphere of it in water absorbs with its most prominent peak at 3.12 eV, where its cross-section for each volume is 48 μm² per μm³ and ε is −2.7 + 6.5i for the polarisation that absorbs most. By 5 eV that cross-section has risen further, to 115. The sphere's plasmon needs ε₁ near −3.5 and a small ε₂.", "From 3.23 eV to 3.77 eV, ε₁ is negative for one polarisation and positive for another, and that is the widest of several such stretches. But to count as hyperbolic it has to be larger in size than ε₂ in both, and no such range is 0.05 eV wide. Within that stretch it comes nearest at 3.38 eV, where ε is −0.87 + 6.3i across c and 0.94 + 7.5i along c."]}, "run_times": {"this_property": ["r²SCAN single point with independent-particle optics (4 atoms, 980 k-points, 490-point k-mesh for the optics, 57 bands, k·p interpolation between the k-points): 34 s on 4 vCPUs (AMD EPYC)."]}}